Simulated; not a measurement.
{"formula": "DyTmO2(CN2)", "space_group": "P3m1", "property": "band gap", "method": {"name": "HSE06, without phonons or spin–orbit coupling", "program": "our DFT code", "known_error": "In our tests on crystals other than halides to which it gave 4 to 6 eV, HSE06 missed 14 measured band gaps by 0.4 eV on average, nearly always too narrow, and 28 edges of absorption by as much, either way."}, "notes": ["Real 4f levels can lie within the gap, and absorb light below it.", "Coordinates of k are in the reciprocal axes of the conventional cell.", "The remaining notes are on the crystal's structure and ground state.", "Dy and Tm are calculated as trivalent, with their 4f electrons held in the core, so those moments and levels are left out. Their PAW files are pslibrary's, regenerated with an added f projector that was set by agreement with VASP.", "Tm's empty 4f level may really lie below the conduction band, and narrow the gap."], "structure": {"cell": {"a": 3.668, "c": 8.119}, "sites": [["Dy", "1a", 0, 0, 0], ["Tm", "1b", "1/3", "2/3", 0.3528], ["C", "1c", "2/3", "1/3", 0.6748], ["O", "1a", 0, 0, 0.2823], ["O", "1b", "1/3", "2/3", 0.0775], ["N", "1c", "2/3", "1/3", 0.5238], ["N", "1c", "2/3", "1/3", 0.8259]], "relaxed_in": "r²SCAN", "starting_structure": "a calculated one from the Open Quantum Materials Database"}, "values": {"band_gap_eV": 5.23, "gap_type": "direct", "valence_top_at": "Γ", "conduction_bottom_at": "Γ", "least_direct_gap_eV": 5.23}, "ground_state": {"method": "r²SCAN", "program": "our DFT code", "energy_above_hull_meV_per_atom": 2, "band_gap_eV": 4.39, "magnetic_order_without_4f_moments": "none"}, "notes_on_the_results": {"notes": ["The valence bands are as high at a point near k = (0.05, 0, 0.11), to within 0.01 eV."]}, "run_times": {"this_property": ["Our DFT code, HSE06 single point with band energies (7 atoms, 75 k-points, bands at 5 k-points): 45 s on 16 vCPUs (Intel Xeon)."]}}